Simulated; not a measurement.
{"formula": "Cs2Be2S3", "space_group": "C2/c", "property": "refractive index and optical absorption", "method": {"name": "r²SCAN+rVV10 by independent particles, moved to HSE06's gap, without excitons, local fields, phonons or spin–orbit coupling", "program": "dft", "known_error": "In our tests on 54 crystals with direct gaps over 1.2 eV, it missed the refractive index measured below the gap by 3% on average, while Abbe numbers were about a quarter too high, and absorption near the edge was often only half the measured."}, "notes": ["Coordinates of k are in the reciprocal axes of the conventional cell.", "The remaining notes are on the crystal's structure and ground state.", "The gap in r²SCAN+rVV10 is typically 20 to 30% too narrow, by our tests."], "values": {"refractive_index_at_long_wavelengths": 1.87, "electronic_permittivity": 3.51, "refractive_index_at_589_nm": 1.92, "refractive_index_at_589_nm_by_polarisation": {"at 8° from c": 1.87, "along b": 1.93, "nearly perpendicular to the bc plane": 1.97}, "birefringence_at_long_wavelengths": 0.086, "birefringence_at_589_nm": 0.098, "abbe_number": 25, "onset_of_direct_absorption_at_1_per_μm_eV": 4.61, "onset_above_band_gap_eV": 0.21, "onset_of_direct_absorption_at_10_per_μm_eV": 4.91, "direct_absorption_at_589_nm_per_μm": 0, "efficiency_of_an_ideal_solar_cell_0.5_μm_thick_by_direct_absorption_percent": 0.0}, "structure": {"cell": {"a": 9.294, "b": 12.795, "c": 6.933, "beta": 103.48}, "sites": [["Cs", "8f", 0.2452, 0.0979, 0.0729], ["Be", "8f", 0.1534, 0.3009, 0.4049], ["S", "4e", 0, 0.3968, 0.25], ["S", "8f", 0.1286, 0.1678, 0.5485]], "relaxed_in": "r²SCAN+rVV10", "starting_structure": "a guess, made by putting other elements into another crystal's structure, and relaxing or resizing it with learned potentials"}, "ground_state": {"method": "r²SCAN+rVV10", "program": "dft", "energy_above_hull_meV_per_atom": 23, "magnetic_order": "none"}, "notes_on_the_results": {"notes": ["Every transition is moved up by 0.62 eV, which makes the least direct gap 4.49 eV, as in HSE06. The band gap in HSE06 is 4.40 eV, and without phonons nothing is absorbed between the two.", "The transition across r²SCAN+rVV10's least direct gap, at the zone-boundary point k = (0, 1, 0), is forbidden or nearly so: its Kane energy 2|p|²/m is under 0.01 eV. The first transition at that point whose mean Kane energy is 1 eV or more lies 0.44 eV higher.", "Some polarisation reaches 1 per μm at 4.57 eV, and at 4.68 eV all of them do, a spread of 0.10 eV. The first polarisation lies along b and the last nearly perpendicular to the ab plane, 90° apart.", "Up to 11 eV, the mean ε₂, smoothed by 0.1 eV, has peaks of 4.6 at 7.0 eV and 5.3 at 8.2 eV.", "The onsets share the error of HSE06's gap. In our tests on crystals other than halides to which it gave 4 to 6 eV, HSE06 missed 14 measured band gaps by 0.4 eV on average, nearly always too narrow, and 28 edges of absorption by as much, either way."]}, "run_times": {"this_property": ["HSE06 single point with band energies (14 atoms, 12 k-points, bands at 5 k-points): 9 s on 16 vCPUs (AMD EPYC).", "r²SCAN+rVV10 single point with independent-particle optics (14 atoms, 48 k-points, 111 bands, k·p interpolation between the k-points): 36 s on 4 vCPUs (AMD EPYC).", "r²SCAN+rVV10 single point with independent-particle optics (14 atoms, 48 k-points, 1 k-point for the optics, 35 empty bands): 24 s on 4 vCPUs (AMD EPYC).", "Together these used 6.4 vCPU-minutes."]}}